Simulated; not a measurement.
{"formula": "BaNi3Sn2", "space_group": "P6_3/mmc", "property": "Mössbauer parameters", "of": {"nucleus": "119Sn"}, "method": {"name": "r²SCAN", "program": "dft", "known_error": "In our tests its isomer shifts missed 27 measured ones by 0.12 mm/s on average, and its splittings were typically a quarter off, and too large for tin(II)."}, "notes": ["The parameters are for atoms at rest. Velocities are for the γ ray of 23.87 keV. The splitting has the sign of eQVzz, for the excited level's tabulated quadrupole moment Q of −132 mb (Stone, IAEA, INDC(NDS)-0833, 2021).", "The isomer shift is against CaSnO₃ or SnO₂, from the density at the nucleus by a straight line that is fitted to the measured shifts of 27 sites. How well it ranks similar crystals hasn't been tested.", "Spin–orbit coupling is left out, which can move the gradients at and beside Sn. In our tests it moved some heavy elements' by next to nothing, and Bi's in Bi₂Se₃ by over half."], "structure": {"cell": {"a": 4.223, "c": 16.15}, "sites": [["Ba", "2b", 0, 0, 0.25], ["Ni", "2a", 0, 0, 0], ["Ni", "4f", "1/3", "2/3", 0.0577], ["Sn", "4f", "1/3", "2/3", 0.5965]], "relaxed_in": "r²SCAN", "starting_structure": "a guess, made by putting other elements into a known structure and scaling its cell"}, "values": {"sites": {"Sn": {"isomer_shift_mm_per_s": 1.81, "quadrupole_splitting_mm_per_s": 0.18, "Vzz_1e21_V_per_m2": -2.23, "asymmetry": 0, "Vzz_axis": "along c (towards a neighbouring Ni)"}}}, "ground_state": {"method": "r²SCAN", "program": "dft", "energy_above_hull_meV_per_atom": 77, "magnetic_order": "none"}, "notes_on_the_results": {"notes": ["By Löwdin's projections, Sn's valence shell holds 1.44 s and 3.07 p electrons, of which the p orbital along the axis of Vzz holds 1.03 electrons, and the two across it 1.02 each on average. These counts move charge from anions to cations, so they compare only between sites with like neighbours, and to about 0.03 electron. In our tests an imbalance of under 0.2 electron followed the gradient poorly. In a few test crystals an s electron was worth about +3.6 mm/s of shift, and a p electron −0.4."]}, "run_times": {"this_property": ["r²SCAN single point with electric field gradients (12 atoms, 900 k-points): 12 s on 16 vCPUs (AMD EPYC).", "r²SCAN single point with electric field gradients (12 atoms, 432 k-points): 20 s on 4 vCPUs (AMD EPYC).", "r²SCAN single point (12 atoms, 432 k-points): 26 s on 4 vCPUs (AMD EPYC).", "Together these used 6.3 vCPU-minutes."]}}